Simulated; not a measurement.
{"series": "Capture at the levels of N_i in monoclinic HfO₂", "what_changes": "the charge", "about": "These values are gathered from the members' own records, and the series may have further members that aren't given here. A pair of members is compared in the methods that have both. The methods disagree on it if two put it in opposite orders, each by more than any stated margin, and it's otherwise too close to tell if one is within that margin. Signs are counted likewise. A percentage is null where the mean size is within the margin. Agreement between methods doesn't show that they're right.", "quantities": [{"quantity": "the level above the valence band, in eV", "methods_and_checks": ["DFT, in supercells of 120 to 224 sites, with the screened hybrid HSE06, r²SCAN with 1/ε∞ of exact exchange (DD-r²SCAN), the middle-range hybrid HISS and plain r²SCAN. Each has its own band edges and its own curves, along the line between the two charges' minima. A small v is a vacancy. HSE06's levels passed their lab check, missing 55 measured ones, mostly in Si, Ge and GaN, by 0.13 eV on average (10% of the gap), while HISS's and r²SCAN's failed it. HSE06's differences within a host missed by 0.14 eV, nearly their own mean size, its only three in oxides were about 0.4 eV too shallow, and no gate oxide or silicon nitride was checked."], "members": [{"member": "(+3/+2)", "note": "Its own record has further notes.", "HSE06": 0.94, "DD-r²SCAN": 1.19, "HISS": 1.29, "r²SCAN": 0.23}, {"member": "(+2/+1)", "note": "Its own record has further notes.", "HSE06": 2.01, "DD-r²SCAN": 2.49, "HISS": 2.63, "r²SCAN": 1.18}, {"member": "(0/-1)", "HSE06": 2.59, "DD-r²SCAN": 3.11, "HISS": 3.23, "r²SCAN": 1.85}, {"member": "(-1/-2)", "note": "-2 is never the stable charge. Its own record has further notes.", "HSE06": 4.49, "DD-r²SCAN": 4.8, "HISS": 5.1, "r²SCAN": 3.49}, {"member": "(-2/-3)", "note": "-2 is never the stable charge. Its own record has further notes. The search for starts, in HSE06 or r²SCAN, met a state well under its own lowest N_i(-3), at this charge or another, in which the host had rearranged further or another defect had formed. That state wasn't taken as a start.", "HSE06": 3.06, "DD-r²SCAN": 3.6, "HISS": 3.74, "r²SCAN": 2.35}], "agreement": {"margin": 0.03, "all methods": {"on_each_member's_sign": {"agree": 5, "disagree": 0}, "on_each_pair's_order": {"agree": 10, "disagree": 0}}, "DD-r²SCAN against HSE06": {"on_each_member's_sign": {"agree": 5, "disagree": 0}, "on_each_pair's_order": {"agree": 10, "disagree": 0}, "mean_difference": 0.42, "mean_absolute_difference_as_percent_of_the_mean_size": 16.0, "mean_absolute_difference_in_changes_between_members_as_percent_of_their_mean_size": 9.7}, "HISS against HSE06": {"on_each_member's_sign": {"agree": 5, "disagree": 0}, "on_each_pair's_order": {"agree": 10, "disagree": 0}, "mean_absolute_difference_as_percent_of_the_mean_size": 22.2, "mean_absolute_difference_in_changes_between_members_as_percent_of_their_mean_size": 8.5}, "r²SCAN against HSE06": {"on_each_member's_sign": {"agree": 5, "disagree": 0}, "on_each_pair's_order": {"agree": 10, "disagree": 0}, "mean_difference": -0.798, "mean_absolute_difference_as_percent_of_the_mean_size": 30.5, "mean_absolute_difference_in_changes_between_members_as_percent_of_their_mean_size": 8.6}}}, {"quantity": "the mean of the two charges' relaxation energies, in eV", "methods_and_checks": ["DFT, in supercells of 120 to 224 sites, with the screened hybrid HSE06, r²SCAN with 1/ε∞ of exact exchange (DD-r²SCAN), the middle-range hybrid HISS and plain r²SCAN. Each has its own band edges and its own curves, along the line between the two charges' minima. A small v is a vacancy. These missed their lab check: 20 in HSE06, mostly in GaN, were too large by 0.17 eV on average (53% of their mean), as an offset and not a factor, though changes within a host were good to 28%."], "members": [{"member": "(+3/+2)", "note": "Its own record has further notes.", "HSE06": 1.34, "DD-r²SCAN": 1.4, "HISS": 1.5, "r²SCAN": 1.09}, {"member": "(+2/+1)", "note": "Its own record has further notes. r²SCAN's rests on an extended curve.", "HSE06": 1.94, "DD-r²SCAN": 2.02, "HISS": 2.07, "r²SCAN": 1.84}, {"member": "(0/-1)", "HSE06": 1.66, "DD-r²SCAN": 1.74, "HISS": 1.82, "r²SCAN": 1.52}, {"member": "(-1/-2)", "note": "-2 is never the stable charge. Its own record has further notes. HSE06's, DD-r²SCAN's, HISS's and r²SCAN's rest on an extended curve.", "HSE06": 3.31, "DD-r²SCAN": 3.27, "HISS": 3.75, "r²SCAN": 2.94}, {"member": "(-2/-3)", "note": "-2 is never the stable charge. Its own record has further notes.", "HSE06": 1.82, "DD-r²SCAN": 1.88, "HISS": 1.97, "r²SCAN": 1.65}], "agreement": {"margin": 0.03, "all methods": {"on_each_member's_sign": {"agree": 5, "disagree": 0}, "on_each_pair's_order": {"agree": 10, "disagree": 0}}, "DD-r²SCAN against HSE06": {"on_each_member's_sign": {"agree": 5, "disagree": 0}, "on_each_pair's_order": {"agree": 10, "disagree": 0}, "mean_difference": 0.048, "mean_absolute_difference_as_percent_of_the_mean_size": 3.2, "mean_absolute_difference_in_changes_between_members_as_percent_of_their_mean_size": 6.2}, "HISS against HSE06": {"on_each_member's_sign": {"agree": 5, "disagree": 0}, "on_each_pair's_order": {"agree": 10, "disagree": 0}, "mean_difference": 0.208, "mean_absolute_difference_as_percent_of_the_mean_size": 10.3, "mean_absolute_difference_in_changes_between_members_as_percent_of_their_mean_size": 14.9}, "r²SCAN against HSE06": {"on_each_member's_sign": {"agree": 5, "disagree": 0}, "on_each_pair's_order": {"agree": 10, "disagree": 0}, "mean_difference": -0.206, "mean_absolute_difference_as_percent_of_the_mean_size": 10.2, "mean_absolute_difference_in_changes_between_members_as_percent_of_their_mean_size": 15.4}}}, {"quantity": "the classical barrier to capturing an electron, in eV, where the level is in the gap and the curves give one under 2.5", "methods_and_checks": ["DFT, in supercells of 120 to 224 sites, with the screened hybrid HSE06, r²SCAN with 1/ε∞ of exact exchange (DD-r²SCAN), the middle-range hybrid HISS and plain r²SCAN. Each has its own band edges and its own curves, along the line between the two charges' minima. A small v is a vacancy. These missed their lab check: half of 16 in HSE06 were 0.12 to 2.3 eV where the measured activation energy is under 0.09, so a high one doesn't show that the real capture is slow."], "members": [{"member": "(+3/+2)", "note": "Its own record has further notes. HSE06's rests on an extended curve."}, {"member": "(+2/+1)", "note": "Its own record has further notes. HSE06's is not found, as the level stops moving."}, {"member": "(0/-1)"}, {"member": "(-1/-2)", "note": "-2 is never the stable charge. Its own record has further notes. HSE06's, DD-r²SCAN's, HISS's and r²SCAN's rest on an extended curve."}, {"member": "(-2/-3)", "note": "-2 is never the stable charge. Its own record has further notes.", "r²SCAN": 0.08}]}, {"quantity": "the classical barrier to capturing a hole, in eV, where the level is in the gap and the curves give one under 2.5", "methods_and_checks": ["DFT, in supercells of 120 to 224 sites, with the screened hybrid HSE06, r²SCAN with 1/ε∞ of exact exchange (DD-r²SCAN), the middle-range hybrid HISS and plain r²SCAN. Each has its own band edges and its own curves, along the line between the two charges' minima. A small v is a vacancy. These missed their lab check: half of 16 in HSE06 were 0.12 to 2.3 eV where the measured activation energy is under 0.09, so a high one doesn't show that the real capture is slow."], "members": [{"member": "(+3/+2)", "note": "Its own record has further notes.", "HSE06": 0.03, "DD-r²SCAN": 0.0, "HISS": 0.01}, {"member": "(+2/+1)", "note": "Its own record has further notes. HSE06's, DD-r²SCAN's and r²SCAN's rest on an extended curve.", "HSE06": 0.01, "DD-r²SCAN": 0.07, "HISS": 0.08, "r²SCAN": 0.05}, {"member": "(0/-1)", "note": "r²SCAN's rests on an extended curve.", "r²SCAN": 0.08}, {"member": "(-1/-2)", "note": "-2 is never the stable charge. Its own record has further notes."}, {"member": "(-2/-3)", "note": "-2 is never the stable charge. Its own record has further notes. HSE06's, DD-r²SCAN's, HISS's and r²SCAN's rest on an extended curve."}]}]}